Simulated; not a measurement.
{"formula": "Cu4MnSi2S7", "space_group": "C2", "property": "phonon spectrum", "method": {"name": "harmonic phonons by finite displacements in r²SCAN", "program": "The DFT code for the forces and phonopy 4.13 for the interpolation, with our own scripts for the force constants and sums", "known_error": "In our tests of r²SCAN on magnetic insulators, mostly with a U, the highest optical frequency at Γ, without any longitudinal shift, was typically 1% from the measured one and at worst 35% (17 crystals), and the entropy, which lacks the spins' part, up to 22% too low (4)."}, "notes": ["The force constants are from frozen waves at 8 distinct wavevectors, on a superlattice that is at least 10 Å across.", "Its magnetic state has less symmetry than its space group, as has any distortion that comes with it, which can split modes, and where it makes two kinds of one named point, the softer is listed.", "The LO–TO splitting is from Born charges and ε∞ found by perturbation theory with PBEsol+U, on the crystal as relaxed in PBEsol+U, with a U of 3.9 eV on Mn, so the longitudinal modes and the highest frequency are less sure than the rest.", "The optical frequencies at Γ are without the shift of the longitudinal modes.", "The sums over the modes are given whether or not the crystal survives to each temperature, and leave out anharmonicity, thermal expansion and the spins' part.", "An instability between the calculated wavevectors could be missed, as could a weak one to a uniform strain.", "The Debye temperature is that of a Debye spectrum with the same mean frequency, and can lie far from the usual one, which rests on the sound waves.", "The dispersion's lines are in the reciprocal axes of the conventional cell, and run from Γ up to the wave that doubles the primitive cell. A point with * is interpolated, which is least sure for the lowest branches, and can make a real mode imaginary. At ζ = 0 the longitudinal modes have their shift for that direction. The moments make some equivalent directions unlike. Each line is only one of those, and its indices don't say which.", "Wavevectors q are in the reciprocal axes of the conventional cell.", "The remaining notes are on the crystal's structure and ground state.", "r²SCAN can choose the wrong magnetic order, or give one to a crystal that really has none."], "caution": "The crystal's structure or ground state is in some doubt; see the notes after the results.", "values": {"has_imaginary_modes": false, "highest_frequency_cm-1": 554, "optical_frequencies_at_gamma_cm-1": [67, 72, 79, 83, 84, 89, 99, 106, 112, 115, 118, 128, 169, 192, 192, 193, 204, 232, 261, 264, 273, 276, 279, 281, 286, 299, 302, 308, 312, 320, 328, 363, 368, 422, 464, 499, 504, 525, 536], "highest_longitudinal_frequency_at_gamma_cm-1": 550, "frequencies_at_zone_boundary_cm-1": {"q = (0, 0, 1/2)": [44, 51, 59, 61, 75, 77, 84, 86, 91, 97, 102, 114, 114, 120, 125, 167, 175, 187, 196, 207, 229, 261, 266, 272, 273, 276, 289, 290, 297, 302, 313, 316, 322, 326, 367, 369, 445, 462, 499, 510, 531, 538], "q = (1/2, 1/2, 1/2)": [61, 68, 69, 72, 73, 75, 82, 83, 93, 97, 99, 106, 121, 125, 137, 179, 191, 195, 197, 204, 234, 248, 260, 265, 269, 278, 284, 292, 296, 301, 305, 313, 320, 331, 366, 369, 419, 463, 508, 517, 537, 542], "q = (1, 0, 1/2)": [62, 63, 72, 74, 76, 80, 83, 87, 93, 99, 104, 112, 113, 121, 137, 167, 192, 197, 206, 211, 236, 251, 263, 264, 268, 274, 286, 294, 297, 300, 306, 312, 317, 321, 363, 366, 426, 463, 497, 517, 538, 554], "q = (1/2, 1/2, 0)": [63, 66, 70, 72, 74, 76, 83, 86, 89, 99, 105, 110, 112, 129, 136, 175, 184, 196, 199, 208, 235, 250, 257, 265, 268, 274, 283, 290, 298, 305, 308, 314, 323, 325, 365, 369, 420, 464, 503, 523, 536, 540], "q = (1, 0, 0)": [66, 67, 69, 75, 76, 78, 78, 92, 93, 97, 105, 106, 115, 126, 128, 171, 198, 202, 204, 211, 225, 251, 260, 267, 275, 278, 278, 284, 298, 302, 306, 309, 316, 331, 361, 369, 423, 462, 507, 507, 544, 551]}, "dispersion_cm-1": {"(ζ, 0, 0)": {"ζ = 0": [0, 0, 0, 67, 72, 79, 83, 84, 89, 99, 107, 112, 115, 118, 128, 171, 192, 192, 193, 205, 232, 261, 264, 273, 276, 279, 281, 286, 299, 302, 308, 315, 322, 328, 363, 371, 424, 464, 503, 504, 536, 546], "ζ = 1/2*": [39, 48, 68, 73, 73, 79, 82, 84, 91, 96, 105, 108, 114, 120, 129, 170, 191, 197, 202, 206, 230, 256, 263, 269, 277, 277, 280, 285, 300, 302, 307, 311, 319, 330, 362, 370, 423, 463, 504, 507, 540, 549], "ζ = 1": [66, 67, 69, 75, 76, 78, 78, 92, 93, 97, 105, 106, 115, 126, 128, 171, 198, 202, 204, 211, 225, 251, 260, 267, 275, 278, 278, 284, 298, 302, 306, 309, 316, 331, 361, 369, 423, 462, 507, 507, 544, 551]}, "(0, ζ, 0)": {"ζ = 0": [0, 0, 0, 67, 72, 79, 83, 84, 89, 99, 106, 112, 115, 119, 128, 169, 192, 192, 196, 204, 232, 261, 266, 273, 276, 279, 281, 288, 299, 303, 310, 312, 320, 333, 363, 368, 422, 467, 499, 517, 525, 542], "ζ = 1/2*": [63, 67, 69, 75, 78, 78, 84, 84, 87, 100, 103, 111, 112, 129, 135, 175, 183, 195, 200, 207, 236, 249, 258, 266, 268, 272, 285, 287, 298, 306, 311, 312, 323, 325, 365, 370, 421, 464, 503, 523, 537, 538], "ζ = 1": [66, 67, 69, 75, 76, 78, 78, 92, 93, 97, 105, 106, 115, 126, 128, 171, 198, 202, 204, 211, 225, 251, 260, 267, 275, 278, 278, 284, 298, 302, 306, 309, 316, 331, 361, 369, 423, 462, 507, 507, 544, 551]}, "(0, 0, ζ)": {"ζ = 0": [0, 0, 0, 67, 72, 79, 84, 84, 89, 99, 106, 112, 115, 118, 128, 170, 192, 193, 193, 205, 232, 262, 264, 273, 277, 280, 286, 288, 299, 302, 308, 312, 322, 328, 363, 370, 442, 464, 504, 504, 529, 536], "ζ = 1/4*": [26, 34, 56, 62, 72, 77, 80, 85, 88, 99, 108, 110, 114, 118, 129, 170, 180, 190, 198, 206, 230, 262, 264, 272, 276, 276, 288, 289, 296, 304, 310, 316, 320, 328, 365, 370, 443, 463, 500, 508, 530, 537], "ζ = 1/2": [44, 51, 59, 61, 75, 77, 84, 86, 91, 97, 102, 114, 114, 120, 125, 167, 175, 187, 196, 207, 229, 261, 266, 272, 273, 276, 289, 290, 297, 302, 313, 316, 322, 326, 367, 369, 445, 462, 499, 510, 531, 538]}}, "density_of_states": {"bin_width_cm-1": 40, "percent_of_modes": [0, 14, 17, 4, 8, 6, 12, 16, 3, 5, 2, 2, 4, 5]}, "mean_frequency_cm-1": 239, "mean_frequency_by_element_cm-1": {"Cu": 116, "Mn": 156, "Si": 372, "S": 283}, "debye_temperature_of_the_mean_frequency_K": 458, "widest_gap_cm-1": 47, "branch_groups": [{"branches": 15, "range_cm-1": [0, 140], "kinetic_energy_percent": {"Cu": 65, "S": 18, "Mn": 13}}, {"branches": 5, "range_cm-1": [166, 211], "kinetic_energy_percent": {"S": 47, "Si": 26, "Cu": 21}}, {"branches": 1, "range_cm-1": [225, 237], "kinetic_energy_percent": {"S": 59, "Si": 28, "Cu": 11}}, {"branches": 13, "range_cm-1": [247, 333], "kinetic_energy_percent": {"S": 85}}, {"branches": 2, "range_cm-1": [361, 371], "kinetic_energy_percent": {"S": 90}}, {"branches": 1, "range_cm-1": [418, 445], "kinetic_energy_percent": {"S": 59, "Si": 41}}, {"branches": 1, "range_cm-1": [461, 467], "kinetic_energy_percent": {"Si": 57, "S": 43}}, {"branches": 4, "range_cm-1": [496, 554], "kinetic_energy_percent": {"Si": 62, "S": 38}}], "zero_point_energy_meV_per_atom": 44.4, "vibrational_free_energy_meV_per_atom": {"50 K": 44, "100 K": 41, "200 K": 25, "298 K": 1, "600 K": -115, "1000 K": -328}, "vibrational_entropy_J_per_K_mol_atoms": {"50 K": 3.1, "100 K": 9.1, "200 K": 20.0, "298 K": 28.2, "600 K": 44.4, "1000 K": 56.9}, "isochoric_heat_capacity_J_per_K_mol_atoms": {"50 K": 5.8, "100 K": 12.1, "200 K": 19.1, "298 K": 21.8, "600 K": 24.1, "1000 K": 24.6}, "isochoric_specific_heat_at_298_K_J_per_g_K": 0.518, "mean_on_site_force_constant_N_per_m": {"Cu": 65, "Mn": 107, "Si": 272, "S": 175}, "rms_displacement_along_one_axis_at_298_K_Å": {"Cu": 0.122, "Mn": 0.114, "Si": 0.084, "S": 0.092}, "rms_displacement_along_one_axis_at_0_K_Å": {"Cu": 0.053, "Mn": 0.052, "Si": 0.048, "S": 0.05}, "rms_displacement_by_axis_at_298_K_Å": {"Cu": {"a": 0.125, "b": 0.121, "c": 0.121}, "Mn": {"a": 0.124, "b": 0.107, "c": 0.106}, "Si": {"a": 0.083, "b": 0.085, "c": 0.083}, "S": {"a": 0.091, "b": 0.092, "c": 0.093}}}, "structure": {"cell": {"a": 11.522, "b": 5.324, "c": 8.298, "beta": 99.52}, "sites": [["Cu", "4c", 0.1403, -0.0003, 0.4359], ["Cu", "4c", 0.2091, 0.5, 0.1424], ["Mn", "2a", 0, 0.0166, 0], ["Si", "4c", 0.077, 0.5215, 0.7108], ["S", "2b", 0, 0.2788, 0.5], ["S", "4c", 0.0645, 0.7381, 0.2262], ["S", "4c", 0.1471, 0.2765, 0.9074], ["S", "4c", 0.215, 0.741, 0.6469]], "relaxed_in": "r²SCAN", "starting_structure": "a guess, made by putting other elements into another crystal's structure, and relaxing or resizing it with learned potentials"}, "ground_state": {"method": "r²SCAN", "program": "dft", "energy_above_hull_meV_per_atom": 0, "magnetic_order": "antiferromagnetic"}, "notes_on_the_results": {"notes": ["The zone's boundary is listed only where a wave doubles the cell. The softest mode there has 60% of its kinetic energy on Cu and 31% on S, and moves the atoms mostly along a. Cu moves furthest.", "The forces are those of its calculated antiferromagnetic order at 0 K.", "The remaining notes are on the crystal's structure and ground state.", "Without a U, the gap in r²SCAN of a compound with moments on an open d shell can be several times too narrow."]}, "run_times": {"this_property": ["r²SCAN single point, 379 runs (spin-polarised): from 27 s (28 atoms, 64 k-points) to 1.9 min (56 atoms, 32 k-points) on 16 vCPUs, summing to 6.7 h.", "PBEsol+U single point, 2 runs (28 atoms, spin-polarised): 16 s (18 k-points) and 41 s (90 k-points) on 16 vCPUs (AMD EPYC).", "PBEsol+U relaxation (28 atoms, 18 k-points, spin-polarised, 6 steps): 23 s on 16 vCPUs (AMD EPYC).", "PBEsol+U single point with band energies, 2 runs (28 atoms, 90 k-points, spin-polarised): 53 s (bands at 7 k-points) and 1.9 min (bands at 109 k-points) on 16 vCPUs (AMD EPYC).", "PBEsol+U DFPT permittivity and Born charges with their ground state (28 atoms, 60 k-points, further k-points of its own for the field's response, spin-polarised): 5.4 min on 16 vCPUs (AMD EPYC).", "phonopy, phonon spectrum and thermal properties from given force constants (14 atoms): 6 s on 4 vCPUs (AMD EPYC).", "phonopy, phonon density of states from given force constants (14 atoms): 4 s on 4 vCPUs (AMD EPYC).", "phonopy, phonon dispersion from given force constants (14 atoms): 2 s on 4 vCPUs (AMD EPYC).", "Together these used 109 vCPU-hours."]}}